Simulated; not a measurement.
{"formula": "Mg3(PO4)2", "space_group": "P2_1/c", "property": "lattice thermal conductivity", "of": {"temperature_K": 600}, "method": {"name": "the phonons' Boltzmann equation with three-phonon, four-phonon and isotope scattering, and wave-like tunnelling between branches, on forces from r²SCAN", "program": "The DFT code, phono3py 4.13 and FourPhonon 1.3, with our own scripts for the force constants", "known_error": "In our test of r²SCAN near 300 K on 44 crystals that are bonded in three dimensions, it lay typically 13% above single crystals' measured values and 50% above polycrystals', and one in ten was off by a factor of 2."}, "notes": ["The conductivity is a mean over directions, for the perfect lattice as it is at 0 K, whether or not that survives to this temperature.", "The force constants were fitted to the forces in 70 randomly displaced supercells, with Born charges found by perturbation theory with r²SCAN.", "The strongest bonds set the cubic forces' share, which says little of a loosely held atom.", "The carriers' medians are weighted by the heat that each mode carries, and that of the free path needn't be the product of the other two. These medians follow whichever modes still carry the heat, so more scattering can raise them.", "Branches are counted from the lowest at each wavevector.", "The phonons' mesh has 225 wavevectors, and a listed mode's share of the heat is that of all its equivalent wavevectors together. The modes nearest Γ also stand for the longer waves that the mesh misses, so their shares, and those of the lowest frequencies, depend on the mesh.", "Tunnelling between branches is in the conductivity, and is left out of the shares of the heat and of the medians.", "The grains' walls are taken to scatter every phonon. The values by axis within one grain have the bulk crystal's tunnelling.", "An element's sites are numbered in the order in which the structure lists them.", "Wavevectors q are in the reciprocal axes of the conventional cell.", "The remaining notes are on the crystal's structure and ground state.", "The gap in r²SCAN is typically 20 to 30% too narrow, by our tests."], "structure": {"cell": {"a": 5.085, "b": 8.208, "c": 8.847, "beta": 120.93}, "sites": [["Mg", "2a", 0, 0, 0], ["Mg", "4e", 0.0119, 0.1435, 0.6077], ["P", "4e", 0.3364, 0.6952, 0.3011], ["O", "4e", 0.1825, 0.6354, 0.7395], ["O", "4e", 0.1922, 0.5753, 0.145], ["O", "4e", 0.26, 0.6449, 0.4417], ["O", "4e", 0.3172, 0.1988, 0.1233]], "relaxed_in": "r²SCAN", "starting_structure": "a measured one from the Crystallography Open Database"}, "values": {"conductivity_W_per_m_K": 3.8, "conductivity_by_axis_W_per_m_K": {"a": 4.7, "b": 3.0, "c": 4.3}, "principal_conductivities_W_per_m_K": [3.0, 3.6, 4.8], "isotopically_pure_conductivity_W_per_m_K": 3.8, "conductivity_in_100_nm_grains_W_per_m_K": 3.2, "conductivity_by_axis_within_one_100_nm_grain_W_per_m_K": {"a": 4.1, "b": 2.5, "c": 3.6}, "frequency_below_which_heat_is_carried_in_100_nm_grains_cm-1": {"50%": 95, "90%": 235}, "percent_of_heat_by_the_lowest_three_branches_in_100_nm_grains": 61, "lattice_thermal_diffusivity_mm2_per_s": 1.3, "isochoric_heat_capacity_MJ_per_m3_K": 2.93, "heat_carriers": {"median_free_path_nm": 11, "median_speed_km_per_s": 3.6, "median_lifetime_ps": 2.9, "percent_of_heat_capacity_that_carries_half_the_heat": 1.2}, "frequency_below_which_heat_is_carried_cm-1": {"50%": 84, "90%": 217}, "percent_of_heat_by_frequency_cm-1": {"0 to 50": 17, "50 to 100": 42, "100 to 150": 21, "150 to 200": 9, "200 to 250": 4, "250 to 300": 2, "300 to 350": 1, "over 350": 5}, "percent_of_heat_by_branch": {"1": 25, "2": 22, "3": 20, "4": 6, "5": 3, "6": 3, "7 to 78": 22}, "modes_that_carry_the_most_heat": [{"branch": 3, "at": "q = (0, 0, 1/5)", "equivalent_wavevectors": 2, "frequency_cm-1": 60, "speed_km_per_s": 6.8, "lifetime_ps": 9.2, "percent_of_heat": 2.9}, {"branch": 3, "at": "q = (1/9, 0, −1/5)", "equivalent_wavevectors": 2, "frequency_cm-1": 69, "speed_km_per_s": 7.8, "lifetime_ps": 6.7, "percent_of_heat": 2.7}, {"branch": 2, "at": "q = (0, 1/5, 1/5)", "equivalent_wavevectors": 4, "frequency_cm-1": 51, "speed_km_per_s": 4.2, "lifetime_ps": 10, "percent_of_heat": 2.1}, {"branch": 1, "at": "q = (1/9, 0, 0)", "equivalent_wavevectors": 2, "frequency_cm-1": 30, "speed_km_per_s": 3.4, "lifetime_ps": 27, "percent_of_heat": 2.0}, {"branch": 3, "at": "q = (1/9, 0, 0)", "equivalent_wavevectors": 2, "frequency_cm-1": 66, "speed_km_per_s": 7.8, "lifetime_ps": 4.9, "percent_of_heat": 1.9}, {"branch": 2, "at": "q = (1/9, 1/5, 0)", "equivalent_wavevectors": 4, "frequency_cm-1": 50, "speed_km_per_s": 4.2, "lifetime_ps": 9.6, "percent_of_heat": 1.9}, {"branch": 2, "at": "q = (1/9, 0, −1/5)", "equivalent_wavevectors": 2, "frequency_cm-1": 35, "speed_km_per_s": 3.8, "lifetime_ps": 20, "percent_of_heat": 1.9}, {"branch": 2, "at": "q = (1/9, 1/5, −1/5)", "equivalent_wavevectors": 4, "frequency_cm-1": 50, "speed_km_per_s": 4.1, "lifetime_ps": 9.8, "percent_of_heat": 1.9}], "heat_capacity_weighted_anharmonic_linewidth_percent_of_frequency": 3.3, "cubic_forces_at_classical_thermal_displacements_percent_of_harmonic": 18, "four_phonon_percent_of_heat_carrying_phonons_scattering": 14, "tunnelling_percent_of_conductivity": 17}, "ground_state": {"method": "r²SCAN", "program": "dft", "energy_above_hull_meV_per_atom": 0, "magnetic_order": "none"}, "notes_on_the_results": {"notes": ["The direction of the lowest principal value lies along b.", "The conductivity would be 15% higher without four-phonon scattering, and unchanged in the relaxation-time approximation.", "Our own correction for the longest sound waves, which phono3py's mesh samples poorly, gives 12% of the conductivity.", "Tunnelling isn't calculated again for the mean values without four-phonon scattering, with one isotope of each element and in grains, but is held at 0.65 W/(m K).", "By the fitted force constants, the lowest optical mode at Γ is 107 cm⁻¹, with 63% of its kinetic energy on O (31% on O4 and 26% on O3), 22% on Mg (14% on Mg2) and 14% on P; and the lowest mode of the waves that double the cell, at q = (1/2, 0, 0), is 60 cm⁻¹, moving the atoms mostly along c, with 53% of its kinetic energy on O (21% on O3 and 21% on O2), 26% on Mg (22% on Mg2) and 20% on P.", "A separate calculation of its harmonic spectrum, by frozen waves, found no imaginary mode at its own wavevectors."]}, "run_times": {"this_property": ["Drawing of randomly displaced supercells: 2 s on 4 vCPUs (Intel Xeon).", "r²SCAN single point, 74 runs: from 6 s (78 atoms, 4 k-points) to 28 s (130 atoms, 2×2×2 k-mesh) on 16 vCPUs (AMD EPYC), summing to 16 min.", "r²SCAN DFPT permittivity and Born charges with their ground state (26 atoms, 36 k-points, further k-points of its own for the field's response): 14 s on 16 vCPUs (AMD EPYC).", "phono3py and FourPhonon, phonon Boltzmann transport with three-phonon scattering and randomly sampled four-phonon processes, after a fit of force constants to given forces (26 atoms, 225 three-phonon q-points): 8.5 min on 16 vCPUs (AMD EPYC).", "Together these used 6.7 vCPU-hours."]}}